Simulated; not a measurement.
{"formula": "Sr4CuAg3", "space_group": "Pmm2", "property": "optical response and colour of a metal", "method": {"name": "r²SCAN", "program": "dft", "known_error": "In our tests on 21 metals, its reflectance near 633 nm missed the measured one by 4 percentage points in the median, but by 19 to 28 in copper, TiN and AuAl₂, and in an earlier test by 38 in VN."}, "notes": ["The spectrum is that of independent particles, without local fields or spin–orbit coupling. The free electrons' damping isn't calculated, but taken as 0.1 eV. The transitions between bands are smeared by 0.1 eV, and their lifetimes, which would smooth peaks and dips, are left out.", "A reflectance is a flat surface's at normal incidence, and the colour is that of its mirror reflection in daylight. They and ε are means over polarisations. The film is free-standing and has that mean ε, and the sunlight is AM1.5G. The sphere is far smaller than the wavelength, and a value for a range is a mean over photon energy. The dip is the lowest clear local minimum from 390 to 750 nm, and its place is only rough.", "r²SCAN puts the filled d bands of Ag too high, so any transitions from them begin too low, in a true metal by some tenths of an eV.", "The lowest plasmon is taken as the first energy at which ε₁ rises through zero with an ε₂ under 2, or under 5 if that zero is sharp. The strongest peak of energy loss can lie far higher."], "structure": {"cell": {"a": 4.465, "b": 4.667, "c": 11.829}, "sites": [["Sr", "1a", 0, 0, 0], ["Sr", "1b", 0, 0.5, 0.2856], ["Sr", "1c", 0.5, 0, 0.5085], ["Sr", "1d", 0.5, 0.5, 0.7832], ["Cu", "1a", 0, 0, 0.7041], ["Ag", "1b", 0, 0.5, 0.5854], ["Ag", "1c", 0.5, 0, 0.2136], ["Ag", "1d", 0.5, 0.5, 0.0736]], "relaxed_in": "r²SCAN", "starting_structure": "a calculated one from the Alexandria database"}, "values": {"unscreened_plasma_energy_of_free_electrons_eV": 4.25, "least_unscreened_plasma_energy_over_polarisations_eV": 3.4, "polarisation_of_plasmon_and_onset": "along b", "lowest_plasmon_eV": 4.71, "interband_onset_eV": null, "width_of_clear_window_above_plasmon_eV": 0.0, "reflectance_percent": {"450 nm": 57, "550 nm": 60, "633 nm": 65, "650 nm": 64}, "permittivity_at_633_nm": {"ε1": -9.2, "ε2": 11}, "dip_in_reflectance": {"wavelength_nm": 740, "reflectance_percent": 60}, "interband_ε2": {"0.5 eV": 24, "0.75 eV": 46, "1 eV": 24, "1.25 eV": 17, "1.5 eV": 12, "2 eV": 9.7, "3 eV": 3.8, "5 eV": 2.0}, "plasmonic_quality_−ε1/ε2_at_633_nm": 0.84, "colour_CIELAB": {"L*": 83, "a*": 2, "b*": 4, "C*": 5}, "sunlight_absorbed_by_an_opaque_piece_percent": 35, "daylight_through_a_10_nm_film_percent": 45, "width_of_hyperbolic_range_eV": 0.0, "absorption_of_a_small_sphere_in_water_um2_per_um3": {"400 to 700 nm": 42, "700 to 1350 nm": 7.5}, "mean_interband_ε2_from_800_to_2500_nm": 26}, "ground_state": {"method": "r²SCAN", "program": "dft", "energy_above_hull_meV_per_atom": 20, "magnetic_order": "none"}, "notes_on_the_results": {"notes": ["The free electrons' plasma energy is 4.25 eV (4.1 along a, 5.1 along b and 3.4 along c). The plasmon is given for light polarised along b, where the crystal conducts best. With the transitions between bands, the lowest plasmon lies at 4.71 eV, where that polarisation's ε₁ rises through zero and ε₂, with the free electrons' part, is 1.7. By axis, the lowest plasmons are: 4.41 eV along a, 4.71 eV along b and 4.95 eV (a zero at 0.55 eV is too damped) along c.", "Up to 8 eV, the mean ε₂ of the transitions between bands has local peaks of 46 at 0.8 eV and 2.7 at 5.5 eV. For light polarised along b, the ε₂ of the transitions between bands is already over 1 at 0.3 eV, the lowest energy that is looked at, so no onset is given. It is over 1 at the plasmon, so no clear window, in which it would stay under 1, opens there.", "At 633 nm, depending on the polarisation, it reflects 63% along a, 69% along b and 65% along c, a contrast of 6 points.", "Between 0.5 and 5 eV, a small sphere of it in water absorbs with its most prominent peak at 3.77 eV, where its cross-section for each volume is 102 μm² per μm³ and ε is −1.9 + 2.1i for the polarisation that absorbs most. The sphere's plasmon needs ε₁ near −3.5 and a small ε₂.", "From 7.20 eV to 8 eV, the highest that is looked at, ε₁ is negative for one polarisation and positive for another, and that is the widest of several such stretches. But to count as hyperbolic it has to be larger in size than ε₂ in both, and no such range is 0.05 eV wide. Within that stretch it comes nearest at 7.60 eV, where ε is −0.28 + 1.4i along a, 0.30 + 1.6i along b and 0.08 + 1.3i along c."]}, "run_times": {"this_property": ["r²SCAN single point with independent-particle optics (8 atoms, 240 k-points, 120-point k-mesh for the optics, 147 bands, k·p interpolation between the k-points): 2.2 min on 4 vCPUs (AMD EPYC)."]}}